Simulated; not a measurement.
{"formula": "TiRu", "space_group": "Pm-3m", "property": "relaxed structure and ground state", "method": {"name": "PBE+D3", "program": "dft", "in_general": "The crystal is relaxed with density functional theory in a plane-wave PAW code, using PBE+D3, with spin. That is PBE, a GGA functional, with the D3(BJ) correction for dispersion forces. DFT starts from a learned potential's guess (PET-MAD or PET-OMat) where that lies near the starting structure, and from the starting structure too where the guess goes far. A few collinear magnetic orders are tried wherever a moment survives, and the relaxation keeps the starting symmetry unless such an order lowers it. All this is at 0 K, for perfectly ordered crystals, without zero-point energy, spin–orbit coupling or a Hubbard U."}, "structure": {"cell": {"a": 3.046}, "sites": [["Ti", "1a", 0, 0, 0], ["Ru", "1b", 0.5, 0.5, 0.5]], "relaxed_in": "PBE+D3", "starting_structure": "a measured one from the Crystallography Open Database", "before_relaxation": {"space_group": "Pm-3m", "cell": {"a": 3.07}, "sites": [["Ti", "1a", 0, 0, 0], ["Ru", "1b", 0.5, 0.5, 0.5]]}}, "values": {"volume_Å3_per_atom": 14.13, "density_g_per_cm3": 8.75, "formation_energy_eV_per_atom": -0.774, "band_gap_eV": 0.0, "magnetic_order": "none"}, "measured": ["Measured at an unlisted temperature: a = 3.070 Å (Russian Metallurgy, page 155, 1973; COD 1537946). The relaxed volume is 2.3% smaller."], "notes_on_the_results": {"notes": ["Relaxed TiRu: space group Pm-3m, 2 atoms in the primitive cell, 14.13 Å³ per atom, 8.75 g/cm³", "Neighbours: Ti has 8 Ru at 2.64 Å and 6 Ti at 3.05 Å. Ru has 8 Ti at 2.64 Å and 6 Ru at 3.05 Å.", "Formation energy: −0.774 eV per atom, from ω-Ti (space group P6/mmm; PBE+D3 puts this form 15 meV per atom lower than hcp Ti) and hcp Ru (space group P6_3/mmc).", "Magnetism: no moments. No lower state came from starting with parallel spins.", "Band gap (PBE+D3): none, so it is a metal. Its electrons could fill whole bands, but these overlap the next by at least 1.72 eV. The density of states at the Fermi level, averaged over about 0.1 eV, is 0.26 per eV per atom."]}, "run_times": {"this_calculation": ["PBE+D3 single point, 4 runs (2 atoms): from 3 s (500 k-points, spin-polarised) to 3 s (2,048 k-points, spin-polarised, light settings) on 4 vCPUs, summing to 12 s.", "PBE+D3 relaxation, 2 runs (2 atoms, 5 steps): 4 s (3,456 k-points) and 6 s (8,788 k-points) on 4 vCPUs (Intel Xeon).", "PBE+D3 single point with band energies (2 atoms, 1,458 k-points, bands at 248 k-points): 3 s on 4 vCPUs (Intel Xeon).", "s-dftd3, D3 dispersion energies at several volumes (2 atoms): 1 s on 4 vCPUs (AMD EPYC).", "Together these used 1.7 vCPU-minutes."]}}